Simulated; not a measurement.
{"formula": "Ti3Fe2Ni", "space_group": "P4/mmm", "property": "orbital make-up of the electronic states", "method": {"name": "r²SCAN, with Löwdin's projections of the states", "program": "our DFT code", "known_error": "In our tests on 61 crystals, our DFT code and VASP agreed within 0.05 eV on a centre and 1 point on a share nine times in ten, but another choice of orbitals often changes a share by 10 to 60% of itself, and typically moves a centre by 0.1 eV, or by 0.3 for an early metal's d and 0.7 for a metal's p."}, "notes": ["Our DFT code projects the states on free atoms' orbitals, made orthogonal by Löwdin's method, and our own script averages over energy, so counts and shares are approximate.", "A shell's centre is the mean energy of the middle 80% of its filled states, over all its element's atoms, and its marks are the means around their 10% and 90% points. Its count includes its share of the bonds, so a formally empty shell has one too.", "Energies are from the Fermi level, and states are counted down to −12 eV, or −17 for Ti 3d. A shell may have gaps between its marks, so its centre is a mean and needn't be a level. Weight in a distant band can pull a mark far out, and the centre too.", "Densities of states are of both spins, and are converged to about 5%, except beside narrow peaks and in dips. Those at the Fermi level are averaged over about 0.1 eV, so beside a steep edge they take in its tail.", "The rest of the states lies in shells that aren't named, such as most elements' outer s, or in no orbital, as between the atoms. Most metals' empty p shells aren't projected on, so their neighbours' counts and shares take in part of that weight.", "The remaining notes are on the crystal's structure and ground state.", "r²SCAN puts the magnetic metals Cr, Fe and Co too low in energy beside many of their compounds, so one that has been made can seem unstable, most of all where that element is among its competing phases.", "r²SCAN can give a metal moments that are too large, or that the real one lacks, and can choose the wrong order."], "structure": {"cell": {"a": 2.994, "c": 8.898}, "sites": [["Ti", "1a", 0, 0, 0], ["Ti", "2g", 0, 0, 0.3291], ["Fe", "2h", 0.5, 0.5, 0.1705], ["Ni", "1d", 0.5, 0.5, 0.5]], "relaxed_in": "r²SCAN", "starting_structure": "a calculated one from the Alexandria database"}, "values": {"filled_shells": {"Ti 3d": {"electrons_per_atom": 2.9, "centre_eV": -2.25, "lower_mark_eV": -3.9, "upper_mark_eV": -0.7}, "Fe 3d": {"electrons_per_atom": 6.9, "centre_eV": -2.02, "lower_mark_eV": -3.4, "upper_mark_eV": -0.7}, "Ni 3d": {"electrons_per_atom": 8.8, "centre_eV": -2.61, "lower_mark_eV": -3.6, "upper_mark_eV": -1.3}}, "states_at_the_fermi_level_per_eV_per_atom": 0.62, "mean_states_per_eV_per_atom_in_ranges_from_the_fermi_level": {"−1.5 to 0 eV": 0.96, "−0.3 to 0 eV": 0.62, "0 to 0.3 eV": 0.83, "0 to 1.5 eV": 1.05}, "shares_at_the_fermi_level_percent": {"Ti 3d": 46, "Fe 3d": 20, "Ni 3d": 14, "the rest": 20}, "states_at_the_fermi_level_per_eV_per_atom_of_its_element": {"Ti 3d": 0.56, "Fe 3d": 0.37, "Ni 3d": 0.52}}, "ground_state": {"method": "r²SCAN", "program": "our DFT code", "energy_above_hull_meV_per_atom": 15, "magnetic_order": "ferrimagnetic"}, "notes_on_the_results": {"notes": ["Within 1.5 eV of the Fermi level the density of states, per eV and atom and averaged over about 0.1 eV, is highest (1.77) at the lower end of that range. Within 1.5 eV of the Fermi level it is lowest (0.59) at −0.10 eV."]}, "run_times": {"this_property": ["Our DFT code, r²SCAN single point with density of states (6 atoms, 576 k-points, 3,872-point k-mesh for the density of states, spin-polarised): 35 s on 16 vCPUs (AMD EPYC)."]}}